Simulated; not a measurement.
{"formula": "Li4AlRuO6", "space_group": "C2", "property": "relaxed structure and formation energy", "method": {"name": "r²SCAN", "program": "dft", "known_error": "On oxides and halides in our tests, it missed measured formation enthalpies by 0.07 eV per atom and volumes by 1% on average. Its competing phases and elements may have used any of our builds. Put on one zero, their energies agreed within 0.13 meV per atom in nine of ten, but about one magnetic run in fifty ended in another state."}, "notes": ["A learned potential took the relaxation's first steps, and DFT finished it. No distortion of lower symmetry was looked for, except any that an order of spins or orbitals brings, so the crystal may be unstable against one.", "The hull is built from a list of measured and predicted phases of these elements, in the same method. Most of those were relaxed by a learned potential and then loosely by DFT, which in a few left the potential's cell as it was.", "In our tests the cohesive energies of 22 transition metals missed by 0.4 eV per atom on average, and a compound carries its elements' errors in proportion.", "A label such as Li1 counts that element's sites, in the structure's order.", "The formation energy is relative to bcc Li, fcc Al, hcp Ru and O₂ molecules.", "Our list of phases has no other structure of this formula, so none was compared.", "A non-collinear magnetic order, of which none was calculated, may be lower.", "Its gap is called direct or indirect in the zone of the magnetic cell, which is twice as large as the crystal's primitive cell and folds its bands.", "The calculation leaves out spin–orbit coupling, which is strong on Ru, and can change or remove the moments, and with them the order and any gap.", "r²SCAN can choose the wrong magnetic order, or give one to a crystal that really has none."], "caution": "Some of these results are doubtful; see the notes after them.", "values": {"formation_energy_eV_per_atom": -2.196, "energy_above_hull_meV_per_atom": 0, "cohesive_energy_eV_per_atom": 4.97, "band_gap_eV": 1.48, "gap_is_direct": false, "least_direct_gap_eV": 1.55, "density_g_per_cm3": 4.09, "volume_Å3_per_atom": 8.52, "magnetic_order": "antiferromagnetic", "kind_of_order_is_decided_in_this_method": true, "net_moment_μB_per_formula_unit": 0.0, "dimensions_of_bonding": 3, "is_polar": true, "nearest_neighbours_Å": {"Al–O": 1.91, "Ru–O": 1.95, "Li–O": 2.02}, "neighbours": {"Li1, Li2 and Li3": "6 O at 2.02 to 2.19 Å [LiO₆ octahedron, angles 81 to 100°]", "Li4": "6 O (4 at 2.07 and 2 at 2.09 Å) [LiO₆ octahedron, angles 83 to 96°]", "Al": "6 O (4 at 1.91 and 2 at 1.92 Å) [AlO₆ octahedron, angles 85 to 92°]", "Ru": "6 O (4 at 1.95 and 2 at 1.97 Å) [RuO₆ octahedron, angles 83 to 93°]", "O1, O2 and O3": "1 Al at 1.91 to 1.92 Å, 1 Ru at 1.95 to 1.97 Å and 4 Li at 2.02 to 2.19 Å"}, "shortest_distances_of_other_pairs_Å": {"Li–Li": 2.76, "Li–Ru": 2.87, "Li–Al": 2.88, "Al–Ru": 2.88}, "lowest_mixture_of_other_formulas": [{"formula": "Li3RuO4", "space_group": "P2/c", "share_of_atoms": 0.667, "formation_energy_eV_per_atom": -1.808, "structure_is_from": "the Materials Project"}, {"formula": "LiAlO2", "space_group": "R-3m", "share_of_atoms": 0.333, "formation_energy_eV_per_atom": -2.968, "structure_is_from": "the Materials Project"}], "energy_above_that_mixture_meV_per_atom": -1}, "structure": {"cell": {"a": 4.993, "b": 8.633, "c": 5.037, "beta": 109.57}, "sites": [["Li", "2a", 0, 0, 0], ["Li", "2a", 0, 0.3192, 0], ["Li", "2a", 0, 0.6604, 0], ["Li", "2b", 0, 0.1593, 0.5], ["Al", "2b", 0, 0.8263, 0.5], ["Ru", "2b", 0, 0.4921, 0.5], ["O", "4c", 0.2204, 0.663, 0.7285], ["O", "4c", 0.2411, 0.8358, 0.2749], ["O", "4c", 0.2493, 0.98, 0.7255]], "relaxed_in": "r²SCAN", "before_relaxation": {"source": "a calculated one from the Open Quantum Materials Database", "space_group": "C2", "cell": {"a": 5.012, "b": 8.669, "c": 5.054, "beta": 109.58}, "sites": [["Li", "2a", 0, 0, 0], ["Li", "2a", 0, 0.3195, 0], ["Li", "2a", 0, 0.6594, 0], ["Li", "2b", 0, 0.1596, 0.5], ["Al", "2b", 0, 0.8264, 0.5], ["Ru", "2b", 0, 0.492, 0.5], ["O", "4c", 0.2228, 0.6642, 0.7304], ["O", "4c", 0.2397, 0.8346, 0.2729], ["O", "4c", 0.2476, 0.9804, 0.728]]}}, "notes_on_the_results": {"notes": ["Through their 6 O, Li1 to Li3 each share edges with 8 Li, 2 Al and 2 Ru, and corners with 2 Li (Li–O–Li 171 to 172°), 2 Al and 2 Ru. Through its 6 O, Li4 shares edges with 6 Li, 3 Al and 3 Ru, and corners with 6 Li (Li–O–Li 171 to 172°). Through its 6 O, Al shares edges with 9 Li and 3 Ru, and corners with 6 Li. Through its 6 O, Ru shares edges with 9 Li and 3 Al, and corners with 6 Li.", "Without a U, the gap in r²SCAN of a compound with moments on an open d shell can be several times too narrow."]}, "run_times": {"relaxation_and_ground_state": ["The learned potential PET-MAD, first guess at the structure, which DFT may not use (12 atoms): 13 s on 4 vCPUs (AMD EPYC).", "r²SCAN single point, 10 runs: from 8 s (12 atoms, 100 k-points, light settings) to 20 s (24 atoms, 48 k-points, spin-polarised, light settings) on 4 vCPUs (Intel Xeon), summing to 2.5 min.", "r²SCAN single point, 5 runs (spin-polarised): from 5 s (24 atoms, 48 k-points, light settings) to 25 s (24 atoms, 256 k-points) on 16 vCPUs, summing to 68 s.", "r²SCAN relaxation, 2 runs (spin-polarised): 7 s (12 atoms, 100 k-points, 6 steps) and 55 s (24 atoms, 256 k-points, 4 steps) on 16 vCPUs (Intel Xeon).", "r²SCAN single point with band energies, 3 runs (24 atoms, 256 k-points, spin-polarised): from 34 s (bands at 186 k-points) to 72 s (bands at 36 k-points) on 16 vCPUs, summing to 2.4 min.", "Together these used 84 vCPU-minutes."]}}